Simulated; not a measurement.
{"formula": "Ba2LaSe3", "space_group": "P-3m1", "property": "relaxed structure and formation energy", "method": {"name": "r²SCAN+rVV10", "program": "dft"}, "notes": ["A learned potential took the relaxation's first steps, and DFT finished it. No distortion of lower symmetry was looked for, except any that an order of spins or orbitals brings, so the crystal may be unstable against one.", "The hull is built from a list of measured and predicted phases of these elements, in the same method. Most of those were relaxed by a learned potential and then loosely by DFT, which in a few left the potential's cell as it was.", "The states at the Fermi level are averaged over about 0.1 eV.", "A label such as Se1 counts that element's sites, in the structure's order.", "The formation energy is relative to bcc Ba, double hcp La and trigonal Se.", "Our list of phases has no other structure of this formula, so none was compared."], "values": {"formation_energy_eV_per_atom": -2.326, "energy_above_hull_meV_per_atom": 29, "cohesive_energy_eV_per_atom": 5.12, "band_gap_eV": 0.0, "states_at_fermi_level_per_eV_per_atom": 0.31, "unenhanced_sommerfeld_coefficient_mJ_per_K2_per_mol_of_atoms": 0.73, "density_g_per_cm3": 5.49, "volume_Å3_per_atom": 32.81, "magnetic_order": "none", "dimensions_of_bonding": 3, "is_polar": false, "nearest_neighbours_Å": {"La–Se": 3.09, "Ba–Se": 3.24}, "neighbours": {"Ba": "6 Se (3 at 3.24 and 3 at 3.28 Å) [BaSe₆ octahedron, angles 86 to 93°]", "La": "6 Se at 3.09 Å [LaSe₆ octahedron, angles 87 to 93°]", "Se1": "6 Ba at 3.24 Å", "Se2": "3 La at 3.09 Å and 3 Ba at 3.28 Å"}, "lowest_mixture_of_other_formulas": [{"formula": "BaSe", "space_group": "Fm-3m", "share_of_atoms": 0.667, "formation_energy_eV_per_atom": -2.395, "structure_is_from": "the Materials Project"}, {"formula": "LaSe", "space_group": "Fm-3m", "share_of_atoms": 0.333, "formation_energy_eV_per_atom": -2.274, "structure_is_from": "the Materials Project"}], "energy_above_that_mixture_meV_per_atom": 29}, "structure": {"cell": {"a": 4.491, "c": 11.27}, "sites": [["Ba", "2d", "1/3", "2/3", 0.3275], ["La", "1a", 0, 0, 0], ["Se", "1b", 0, 0, 0.5], ["Se", "2d", "1/3", "2/3", 0.8515]], "relaxed_in": "r²SCAN+rVV10", "before_relaxation": {"source": "a calculated one from the Open Quantum Materials Database", "space_group": "P-3m1", "cell": {"a": 4.524, "c": 11.345}, "sites": [["Ba", "2d", "1/3", "2/3", 0.3272], ["La", "1a", 0, 0, 0], ["Se", "1b", 0, 0, 0.5], ["Se", "2d", "1/3", "2/3", 0.8532]]}}, "notes_on_the_results": {"notes": ["Through its 6 Se, Ba shares edges with 9 Ba and 3 La, and corners with 3 Ba (Ba–Se–Ba 180°) and 3 La. Through its 6 Se, La shares edges with 6 Ba and 6 La, and corners with 6 Ba.", "The relaxed crystal is itself among the listed phases, one from OQMD.", "No lower state came from starting with parallel or opposed spins."], "on_the_method": {"known_error": "On compounds with a large volume per atom in our tests, it missed measured formation enthalpies by 0.06 eV per atom and volumes by 1.7% on average. Its competing phases and elements may have used any of our builds. Put on one zero, their energies agreed within 0.13 meV per atom in nine of ten, but about one magnetic run in fifty ended in another state."}}, "run_times": {"relaxation_and_ground_state": ["The learned potential PET-MAD, first guess at the structure, which DFT may not use (6 atoms): 13 s on 4 vCPUs (Intel Xeon).", "r²SCAN+rVV10 single point, 7 runs (6 atoms): from 6 s (256 k-points, light settings) to 14 s (243 k-points, spin-polarised, light settings) on 4 vCPUs (AMD EPYC), summing to 75 s.", "r²SCAN+rVV10 single point, 3 runs (12 atoms, 128 k-points, spin-polarised, light settings): 8 to 13 s each on 16 vCPUs (AMD EPYC), summing to 33 s.", "r²SCAN+rVV10 relaxation (6 atoms, 243 k-points, 4 steps): 8 s on 16 vCPUs (AMD EPYC).", "r²SCAN+rVV10 single point with band energies (6 atoms, 243 k-points, bands at 139 k-points): 8 s on 16 vCPUs (AMD EPYC).", "Together these used 19 vCPU-minutes."]}}